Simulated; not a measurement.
{"material": "amorphous Sr₀.₆Ca₀.₄O₁ on GaN", "family": "amorphous insulators on GaN and silicon carbide", "design": {"channel": "GaN", "host": "Sr", "guest": "Ca", "share": 0.4, "nitrogen": 0}, "what": "one periodic stack of partly crystallised Sr₀.₆Ca₀.₄O₁ and GaN(0001), with two interfaces", "formula": "Ca22Ga120Sr33H18N120O64", "method": "Quenched from the melt with the learned potential PET-MAD, and partly relaxed in r²SCAN with the channel's inner planes held. The barriers use this stack's line-up, HSE06 edges for the channel, and dielectric-dependent PBE0 edges for the vibrating glass. The channel is two mirrored halves, whose backs are capped with hydrogen and face each other across a gap.", "check_against_measurements": {"summary": "Barriers for holes were compared with 18 photoemission values from three groups, mostly of simple oxides on GaN. A change of insulator within one group's values was 0.63 eV off, against 1.03 eV for predicting no change, but among the metal oxides alone it was hardly better than predicting no change. Barriers for electrons failed the same check (1.6 eV off, no better than no change), and oxynitrides, the interface's own dipole and the other properties are unchecked.", "properties": {"barrier for holes": {"bar": "missed, with an error in a change of 0.63 eV, where 0.5 was allowed and predicting no change gives 1.03", "least_change_taken_as_resolved": "0.65 eV"}}, "failed": {"barrier for electrons": "an error in a change of 1.63 eV, against a bar of 0.50 and 1.60 for predicting no change"}}, "known_limit": "Against 12 measured cases on GaN and SiC, ten of this method's conduction edges were within about 0.8 eV, as often high as low. MgO's was about 3 eV too low, and that of an oxide of Al and Ti 1.5 eV too high. So a change in the barrier for electrons between insulators was no better than predicting none.", "caveats": ["By our own rule, a cell is partly crystallised if its cations' strongest Bragg peak is over half a perfect crystal's. Glassy ones have 0.15 to 0.4 of it, and some lie between.", "The hybrid's gaps of these glasses can miss those of real films by about 2 eV either way. Silica's is 9.9 eV against a measured 8.9 (Afanas'ev and Stesmans, 2000), and MgO's barriers on GaN are 2.3 eV for holes and 0.1 for electrons, against a measured 1.2 and 2.8 (Supardan and colleagues, 2019)."], "quench_ps": 13.8, "partly_crystallised": true, "strongest_bragg_peak_of_the_cations": 0.756, "barriers_ev": {"electrons": 0.344, "holes": 0.768}, "r2scan_gap_at_one_k_point_ev": 1.27, "largest_force_left_ev_angstrom": 0.155, "structure_from_learned_potential": {"lattice_angstrom": [[9.567, 5.524, 0.0], [-9.567, 5.524, 0.0], [0.0, 0.0, 51.856]], "sites_fractional": [["Ga", 0.9921, 0.4989, 0.5427], ["Ga", 0.1727, 0.8303, 0.543], ["Ga", 0.0143, 0.9944, 0.5426], ["Ga", 0.1691, 0.3412, 0.545], ["Ga", 0.3324, 0.6724, 0.5332], ["Ga", 0.3282, 0.1641, 0.5358], ["Ga", 0.5046, 0.505, 0.5457], ["Ga", 0.6592, 0.832, 0.5435], ["Ga", 0.5007, 0.0115, 0.5422], ["Ga", 0.6663, 0.326, 0.5332], ["Ga", 0.83, 0.6692, 0.5411], ["Ga", 0.8449, 0.1655, 0.5423], ["N", 0.1595, 0.6603, 0.5275], ["N", 0.331, 0.9999, 0.5279], ["N", 0.1674, 0.1752, 0.5289], ["N", 0.3381, 0.5042, 0.5301], ["N", 0.4986, 0.8435, 0.5283], ["N", 0.4992, 0.3334, 0.5297], ["N", 0.6612, 0.6674, 0.5291], ["N", 0.8384, 0.993, 0.5307], ["N", 0.6763, 0.1644, 0.5275], ["N", 0.8279, 0.4996, 0.5278], ["N", 0.0049, 0.8272, 0.5285], ["N", 0.0038, 0.3376, 0.5296], ["Ga", 0.1634, 0.6659, 0.4901], ["Ga", 0.3326, 0.998, 0.4905], ["Ga", 0.1642, 0.1676, 0.4909], ["Ga", 0.3336, 0.4977, 0.4914], ["Ga", 0.5027, 0.8366, 0.4904], ["Ga", 0.4993, 0.3351, 0.4902], ["Ga", 0.6657, 0.667, 0.4919], ["Ga", 0.8341, 0.9983, 0.4924], ["Ga", 0.6684, 0.1641, 0.49], ["Ga", 0.8353, 0.5026, 0.4902], ["Ga", 0.0008, 0.8329, 0.4914], ["Ga", 0.0007, 0.3341, 0.492], ["N", 0.0, 0.5, 0.4786], ["N", 0.1667, 0.8333, 0.4786], ["N", 0.0, 0.0, 0.4786], ["N", 0.1667, 0.3333, 0.4786], ["N", 0.3333, 0.6667, 0.4786], ["N", 0.3333, 0.1667, 0.4786], ["N", 0.5, 0.5, 0.4786], ["N", 0.6667, 0.8333, 0.4786], ["N", 0.5, 0.0, 0.4786], ["N", 0.6667, 0.3333, 0.4786], ["N", 0.8333, 0.6667, 0.4786], ["N", 0.8333, 0.1667, 0.4786], ["Ga", 0.0, 0.5, 0.4409], ["Ga", 0.1667, 0.8333, 0.4409], ["Ga", 0.0, 0.0, 0.4409], ["Ga", 0.1667, 0.3333, 0.4409], ["Ga", 0.3333, 0.6667, 0.4409], ["Ga", 0.3333, 0.1667, 0.4409], ["Ga", 0.5, 0.5, 0.4409], ["Ga", 0.6667, 0.8333, 0.4409], ["Ga", 0.5, 0.0, 0.4409], ["Ga", 0.6667, 0.3333, 0.4409], ["Ga", 0.8333, 0.6667, 0.4409], ["Ga", 0.8333, 0.1667, 0.4409], ["N", 0.1667, 0.6667, 0.4286], ["N", 0.3333, 1.0, 0.4286], ["N", 0.1667, 0.1667, 0.4286], ["N", 0.3333, 0.5, 0.4286], ["N", 0.5, 0.8333, 0.4286], ["N", 0.5, 0.3333, 0.4286], ["N", 0.6667, 0.6667, 0.4286], ["N", 0.8333, 1.0, 0.4286], ["N", 0.6667, 0.1667, 0.4286], ["N", 0.8333, 0.5, 0.4286], ["N", 0.0, 0.8333, 0.4286], ["N", 1.0, 0.3333, 0.4286], ["Ga", 0.1667, 0.6667, 0.3908], ["Ga", 0.3333, 1.0, 0.3908], ["Ga", 0.1667, 0.1667, 0.3908], ["Ga", 0.3333, 0.5, 0.3908], ["Ga", 0.5, 0.8333, 0.3908], ["Ga", 0.5, 0.3333, 0.3908], ["Ga", 0.6667, 0.6667, 0.3908], ["Ga", 0.8333, 1.0, 0.3908], ["Ga", 0.6667, 0.1667, 0.3908], ["Ga", 0.8333, 0.5, 0.3908], ["Ga", 0.0, 0.8333, 0.3908], ["Ga", 1.0, 0.3333, 0.3908], ["N", 0.0, 0.5, 0.3785], ["N", 0.1667, 0.8333, 0.3785], ["N", 0.0, 0.0, 0.3785], ["N", 0.1667, 0.3333, 0.3785], ["N", 0.3333, 0.6667, 0.3785], ["N", 0.3333, 0.1667, 0.3785], ["N", 0.5, 0.5, 0.3785], ["N", 0.6667, 0.8333, 0.3785], ["N", 0.5, 0.0, 0.3785], ["N", 0.6667, 0.3333, 0.3785], ["N", 0.8333, 0.6667, 0.3785], ["N", 0.8333, 0.1667, 0.3785], ["Ga", 0.0, 0.5, 0.3407], ["Ga", 0.1667, 0.8333, 0.3407], ["Ga", 0.0, 0.0, 0.3407], ["Ga", 0.1667, 0.3333, 0.3407], ["Ga", 0.3333, 0.6667, 0.3407], ["Ga", 0.3333, 0.1667, 0.3407], ["Ga", 0.5, 0.5, 0.3407], ["Ga", 0.6667, 0.8333, 0.3407], ["Ga", 0.5, 0.0, 0.3407], ["Ga", 0.6667, 0.3333, 0.3407], ["Ga", 0.8333, 0.6667, 0.3407], ["Ga", 0.8333, 0.1667, 0.3407], ["N", 0.1667, 0.6667, 0.3284], ["N", 0.3333, 1.0, 0.3284], ["N", 0.1667, 0.1667, 0.3284], ["N", 0.3333, 0.5, 0.3284], ["N", 0.5, 0.8333, 0.3284], ["N", 0.5, 0.3333, 0.3284], ["N", 0.6667, 0.6667, 0.3284], ["N", 0.8333, 1.0, 0.3284], ["N", 0.6667, 0.1667, 0.3284], ["N", 0.8333, 0.5, 0.3284], ["N", 0.0, 0.8333, 0.3284], ["N", 1.0, 0.3333, 0.3284], ["H", 0.3333, 1.0, 0.3087], ["H", 0.1667, 0.1667, 0.3087], ["H", 0.3333, 0.5, 0.3087], ["H", 0.5, 0.8333, 0.3087], ["H", 0.6667, 0.6667, 0.3087], ["H", 0.6667, 0.1667, 0.3087], ["H", 0.8333, 0.5, 0.3087], ["H", 0.0, 0.8333, 0.3087], ["H", 1.0, 0.3333, 0.3087], ["Ga", 0.9834, 0.4797, 0.9979], ["Ga", 0.1695, 0.8337, 0.0078], ["Ga", 0.9965, 0.0097, 0.9982], ["Ga", 0.1753, 0.3355, 0.9974], ["Ga", 0.3237, 0.6764, 0.9984], ["Ga", 0.325, 0.1562, 0.9968], ["Ga", 0.5056, 0.5223, 0.0002], ["Ga", 0.6552, 0.8162, 0.0001], ["Ga", 0.5189, 0.0054, 0.0003], ["Ga", 0.6577, 0.3463, 0.9968], ["Ga", 0.8485, 0.6725, 0.9994], ["Ga", 0.8091, 0.1489, 0.003], ["N", 0.1504, 0.6551, 0.0128], ["N", 0.3439, 0.9994, 0.0121], ["N", 0.1665, 0.1672, 0.0117], ["N", 0.3323, 0.5115, 0.0113], ["N", 0.4963, 0.8297, 0.0127], ["N", 0.4865, 0.3367, 0.0101], ["N", 0.6804, 0.6669, 0.014], ["N", 0.8219, 0.9884, 0.0128], ["N", 0.6628, 0.1834, 0.0136], ["N", 0.8307, 0.499, 0.0118], ["N", 0.0065, 0.8461, 0.0127], ["N", 0.9946, 0.3184, 0.0108], ["Ga", 0.1646, 0.6624, 0.0506], ["Ga", 0.3373, 0.0031, 0.0504], ["Ga", 0.167, 0.167, 0.0491], ["Ga", 0.333, 0.5011, 0.0494], ["Ga", 0.4994, 0.8325, 0.0501], ["Ga", 0.4983, 0.3337, 0.0486], ["Ga", 0.6685, 0.6664, 0.0508], ["Ga", 0.8323, 0.9978, 0.0502], ["Ga", 0.6661, 0.1699, 0.0507], ["Ga", 0.8327, 0.4992, 0.0493], ["Ga", 0.9982, 0.8349, 0.0506], ["Ga", 0.0005, 0.3317, 0.0491], ["N", 0.0, 0.5, 0.0624], ["N", 0.1667, 0.8333, 0.0624], ["N", 0.0, 0.0, 0.0624], ["N", 0.1667, 0.3333, 0.0624], ["N", 0.3333, 0.6667, 0.0624], ["N", 0.3333, 0.1667, 0.0624], ["N", 0.5, 0.5, 0.0624], ["N", 0.6667, 0.8333, 0.0624], ["N", 0.5, 0.0, 0.0624], ["N", 0.6667, 0.3333, 0.0624], ["N", 0.8333, 0.6667, 0.0624], ["N", 0.8333, 0.1667, 0.0624], ["Ga", 0.0, 0.5, 0.1002], ["Ga", 0.1667, 0.8333, 0.1002], ["Ga", 0.0, 0.0, 0.1002], ["Ga", 0.1667, 0.3333, 0.1002], ["Ga", 0.3333, 0.6667, 0.1002], ["Ga", 0.3333, 0.1667, 0.1002], ["Ga", 0.5, 0.5, 0.1002], ["Ga", 0.6667, 0.8333, 0.1002], ["Ga", 0.5, 0.0, 0.1002], ["Ga", 0.6667, 0.3333, 0.1002], ["Ga", 0.8333, 0.6667, 0.1002], ["Ga", 0.8333, 0.1667, 0.1002], ["N", 0.1667, 0.6667, 0.1125], ["N", 0.3333, 1.0, 0.1125], ["N", 0.1667, 0.1667, 0.1125], ["N", 0.3333, 0.5, 0.1125], ["N", 0.5, 0.8333, 0.1125], ["N", 0.5, 0.3333, 0.1125], ["N", 0.6667, 0.6667, 0.1125], ["N", 0.8333, 1.0, 0.1125], ["N", 0.6667, 0.1667, 0.1125], ["N", 0.8333, 0.5, 0.1125], ["N", 0.0, 0.8333, 0.1125], ["N", 1.0, 0.3333, 0.1125], ["Ga", 0.1667, 0.6667, 0.1503], ["Ga", 0.3333, 1.0, 0.1503], ["Ga", 0.1667, 0.1667, 0.1503], ["Ga", 0.3333, 0.5, 0.1503], ["Ga", 0.5, 0.8333, 0.1503], ["Ga", 0.5, 0.3333, 0.1503], ["Ga", 0.6667, 0.6667, 0.1503], ["Ga", 0.8333, 1.0, 0.1503], ["Ga", 0.6667, 0.1667, 0.1503], ["Ga", 0.8333, 0.5, 0.1503], ["Ga", 0.0, 0.8333, 0.1503], ["Ga", 1.0, 0.3333, 0.1503], ["N", 0.0, 0.5, 0.1626], ["N", 0.1667, 0.8333, 0.1626], ["N", 0.0, 0.0, 0.1626], ["N", 0.1667, 0.3333, 0.1626], ["N", 0.3333, 0.6667, 0.1626], ["N", 0.3333, 0.1667, 0.1626], ["N", 0.5, 0.5, 0.1626], ["N", 0.6667, 0.8333, 0.1626], ["N", 0.5, 0.0, 0.1626], ["N", 0.6667, 0.3333, 0.1626], ["N", 0.8333, 0.6667, 0.1626], ["N", 0.8333, 0.1667, 0.1626], ["Ga", 0.0, 0.5, 0.2003], ["Ga", 0.1667, 0.8333, 0.2003], ["Ga", 0.0, 0.0, 0.2003], ["Ga", 0.1667, 0.3333, 0.2003], ["Ga", 0.3333, 0.6667, 0.2003], ["Ga", 0.3333, 0.1667, 0.2003], ["Ga", 0.5, 0.5, 0.2003], ["Ga", 0.6667, 0.8333, 0.2003], ["Ga", 0.5, 0.0, 0.2003], ["Ga", 0.6667, 0.3333, 0.2003], ["Ga", 0.8333, 0.6667, 0.2003], ["Ga", 0.8333, 0.1667, 0.2003], ["N", 0.1667, 0.6667, 0.2127], ["N", 0.3333, 1.0, 0.2127], ["N", 0.1667, 0.1667, 0.2127], ["N", 0.3333, 0.5, 0.2127], ["N", 0.5, 0.8333, 0.2127], ["N", 0.5, 0.3333, 0.2127], ["N", 0.6667, 0.6667, 0.2127], ["N", 0.8333, 1.0, 0.2127], ["N", 0.6667, 0.1667, 0.2127], ["N", 0.8333, 0.5, 0.2127], ["N", 0.0, 0.8333, 0.2127], ["N", 1.0, 0.3333, 0.2127], ["H", 0.3333, 1.0, 0.2323], ["H", 0.1667, 0.1667, 0.2323], ["H", 0.3333, 0.5, 0.2323], ["H", 0.5, 0.8333, 0.2323], ["H", 0.6667, 0.6667, 0.2323], ["H", 0.6667, 0.1667, 0.2323], ["H", 0.8333, 0.5, 0.2323], ["H", 0.0, 0.8333, 0.2323], ["H", 1.0, 0.3333, 0.2323], ["O", 0.9593, 0.2948, 0.7468], ["Sr", 0.9437, 0.5302, 0.6491], ["O", 0.1516, 0.8474, 0.8585], ["Ca", 0.1002, 0.5009, 0.7158], ["O", 0.9296, 0.7213, 0.7993], ["O", 0.2946, 0.734, 0.966], ["Sr", 0.1154, 0.7953, 0.7125], ["Ca", 0.3829, 0.9619, 0.8254], ["O", 0.6117, 0.7254, 0.6892], ["Ca", 0.634, 0.5776, 0.6606], ["Sr", 0.4035, 0.4588, 0.7609], ["O", 0.966, 0.0377, 0.9642], ["Ca", 0.8394, 0.5178, 0.9403], ["Ca", 0.7864, 0.1328, 0.7748], ["O", 0.9495, 0.424, 0.9637], ["O", 0.0216, 0.9521, 0.7047], ["O", 0.1456, 0.5062, 0.8545], ["Ca", 0.3401, 0.6047, 0.8269], ["Sr", 0.4709, 0.924, 0.7063], ["Sr", 0.8208, 0.8205, 0.9392], ["O", 0.182, 0.3637, 0.58], ["O", 0.3282, 0.2521, 0.738], ["Sr", 0.2711, 0.4199, 0.8858], ["Ca", 0.9467, 0.397, 0.879], ["O", 0.8185, 0.8741, 0.8563], ["Ca", 0.702, 0.2751, 0.8292], ["O", 0.6575, 0.0326, 0.9739], ["O", 0.2647, 0.0507, 0.8008], ["O", 0.5052, 0.4947, 0.5806], ["Sr", 0.1661, 0.5143, 0.9393], ["O", 0.3223, 0.9195, 0.7414], ["Sr", 0.513, 0.8233, 0.9422], ["Sr", 0.9079, 0.0631, 0.8859], ["Ca", 0.5879, 0.1899, 0.6509], ["O", 0.0239, 0.6214, 0.7469], ["O", 0.4826, 0.241, 0.6206], ["O", 0.3112, 0.6006, 0.7471], ["O", 0.1128, 0.17, 0.6357], ["O", 0.2406, 0.4126, 0.7999], ["O", 0.9535, 0.5023, 0.5767], ["Sr", 0.003, 0.941, 0.6543], ["O", 0.599, 0.0745, 0.8043], ["O", 0.8403, 0.2015, 0.8534], ["O", 0.2292, 0.359, 0.9632], ["Sr", 0.7749, 0.8936, 0.716], ["Sr", 0.285, 0.0742, 0.8821], ["Ca", 0.1147, 0.4998, 0.7724], ["O", 0.4829, 0.9578, 0.6372], ["Sr", 0.356, 0.6165, 0.596], ["O", 0.7281, 0.9488, 0.9164], ["Sr", 0.2607, 0.7255, 0.8795], ["Sr", 0.5937, 0.7359, 0.8784], ["Ca", 0.9964, 0.085, 0.5991], ["O", 0.5724, 0.6793, 0.9703], ["O", 0.8082, 0.2874, 0.6293], ["O", 0.64, 0.3862, 0.963], ["O", 0.5584, 0.3832, 0.7851], ["O", 0.2607, 0.7325, 0.7999], ["O", 0.1562, 0.3497, 0.6965], ["O", 0.7857, 0.0628, 0.6864], ["Ca", 0.422, 0.8155, 0.7639], ["Sr", 0.6583, 0.0367, 0.6003], ["O", 0.2748, 0.0778, 0.9646], ["O", 0.0614, 0.951, 0.9112], ["Sr", 0.982, 0.2534, 0.6626], ["O", 0.1172, 0.8286, 0.6346], ["O", 0.0513, 0.6385, 0.9122], ["O", 0.3785, 0.6411, 0.9091], ["O", 0.1591, 0.5431, 0.6292], ["Ca", 0.5074, 0.4498, 0.9394], ["Sr", 0.6403, 0.8816, 0.654], ["Sr", 0.9841, 0.9278, 0.8206], ["O", 0.5291, 0.1558, 0.6947], ["Sr", 0.8591, 0.1676, 0.9446], ["O", 0.7796, 0.5866, 0.6299], ["O", 0.4774, 0.1959, 0.8509], ["O", 0.0999, 0.0008, 0.574], ["Sr", 0.1447, 0.8384, 0.9456], ["O", 0.7042, 0.5928, 0.9131], ["O", 0.4714, 0.8232, 0.8498], ["Ca", 0.0006, 0.3701, 0.6005], ["O", 0.8184, 0.9231, 0.6243], ["Sr", 0.0212, 0.6208, 0.8289], ["Sr", 0.35, 0.3494, 0.6243], ["Sr", 0.3844, 0.3016, 0.8184], ["O", 0.8688, 0.1645, 0.577], ["Sr", 0.09, 0.1842, 0.7284], ["O", 0.918, 0.4259, 0.6888], ["Ca", 0.2711, 0.7684, 0.646], ["Sr", 0.8091, 0.5192, 0.7742], ["Sr", 0.4329, 0.149, 0.7641], ["O", 0.5976, 0.8153, 0.5768], ["O", 0.9045, 0.3989, 0.8021], ["Sr", 0.1401, 0.8316, 0.7749], ["O", 0.2562, 0.7199, 0.6882], ["Ca", 0.9477, 0.7332, 0.8845], ["O", 0.2245, 0.8049, 0.5752], ["O", 0.6392, 0.9728, 0.744], ["Sr", 0.3173, 0.0197, 0.6022], ["O", 0.8333, 0.5006, 0.8617], ["O", 0.8222, 0.6744, 0.5755], ["Ca", 0.0145, 0.7191, 0.5959], ["O", 0.5195, 0.0957, 0.5732], ["O", 0.4511, 0.5028, 0.8531], ["O", 0.3659, 0.2912, 0.9082], ["O", 0.4974, 0.6346, 0.6336], ["O", 0.9142, 0.7044, 0.9657], ["O", 0.8941, 0.0745, 0.8047], ["Ca", 0.6897, 0.71, 0.6029], ["Sr", 0.6848, 0.4076, 0.5965], ["Ca", 0.7067, 0.987, 0.8325], ["O", 0.4433, 0.3912, 0.6696], ["Ca", 0.0161, 0.2957, 0.8209], ["O", 0.0305, 0.2943, 0.9092], ["Sr", 0.3561, 0.5505, 0.679], ["Ca", 0.1731, 0.1635, 0.9391], ["Sr", 0.7662, 0.2308, 0.7126], ["Sr", 0.5942, 0.4213, 0.8757], ["Ca", 0.3711, 0.2254, 0.6968]]}, "structure_after_r2scan": {"lattice_angstrom": [[9.567, 5.524, 0.0], [-9.567, 5.524, 0.0], [0.0, 0.0, 51.856]], "sites_fractional": [["Ga", 0.9879, 0.4934, 0.5429], ["Ga", 0.1743, 0.8272, 0.5431], ["Ga", 0.0219, 0.0045, 0.5397], ["Ga", 0.1732, 0.3471, 0.5441], ["Ga", 0.3345, 0.6711, 0.5338], ["Ga", 0.311, 0.1525, 0.5416], ["Ga", 0.5069, 0.4969, 0.5449], ["Ga", 0.6582, 0.8274, 0.5435], ["Ga", 0.5039, 0.0141, 0.5423], ["Ga", 0.6665, 0.3305, 0.534], ["Ga", 0.8388, 0.6813, 0.5426], ["Ga", 0.8467, 0.1628, 0.5426], ["N", 0.1592, 0.656, 0.5279], ["N", 0.3323, 0.9991, 0.5288], ["N", 0.1679, 0.1828, 0.527], ["N", 0.3444, 0.5062, 0.5295], ["N", 0.5006, 0.8437, 0.5285], ["N", 0.4915, 0.3223, 0.53], ["N", 0.6654, 0.6658, 0.5296], ["N", 0.8377, 0.9904, 0.5303], ["N", 0.6796, 0.1686, 0.5282], ["N", 0.8291, 0.5063, 0.5285], ["N", 0.0123, 0.8346, 0.5283], ["N", 0.0026, 0.3358, 0.5296], ["Ga", 0.1635, 0.6655, 0.4905], ["Ga", 0.3328, 0.9995, 0.4915], ["Ga", 0.1667, 0.1693, 0.4904], ["Ga", 0.3345, 0.498, 0.4913], ["Ga", 0.5026, 0.8369, 0.4907], ["Ga", 0.4963, 0.3319, 0.4913], ["Ga", 0.6664, 0.6665, 0.4922], ["Ga", 0.8339, 0.9981, 0.4921], ["Ga", 0.6688, 0.1649, 0.4906], ["Ga", 0.8351, 0.5035, 0.4908], ["Ga", 0.0017, 0.8332, 0.4912], ["Ga", 0.0008, 0.3337, 0.4921], ["N", 0.0, 0.5, 0.4786], ["N", 0.1667, 0.8333, 0.4786], ["N", 0.0, 0.0, 0.4786], ["N", 0.1667, 0.3333, 0.4786], ["N", 0.3333, 0.6667, 0.4786], ["N", 0.3333, 0.1667, 0.4786], ["N", 0.5, 0.5, 0.4786], ["N", 0.6667, 0.8333, 0.4786], ["N", 0.5, 0.0, 0.4786], ["N", 0.6667, 0.3333, 0.4786], ["N", 0.8333, 0.6667, 0.4786], ["N", 0.8333, 0.1667, 0.4786], ["Ga", 0.0, 0.5, 0.4409], ["Ga", 0.1667, 0.8333, 0.4409], ["Ga", 0.0, 0.0, 0.4409], ["Ga", 0.1667, 0.3333, 0.4409], ["Ga", 0.3333, 0.6667, 0.4409], ["Ga", 0.3333, 0.1667, 0.4409], ["Ga", 0.5, 0.5, 0.4409], ["Ga", 0.6667, 0.8333, 0.4409], ["Ga", 0.5, 0.0, 0.4409], ["Ga", 0.6667, 0.3333, 0.4409], ["Ga", 0.8333, 0.6667, 0.4409], ["Ga", 0.8333, 0.1667, 0.4409], ["N", 0.1667, 0.6667, 0.4286], ["N", 0.3333, 1.0, 0.4286], ["N", 0.1667, 0.1667, 0.4286], ["N", 0.3333, 0.5, 0.4286], ["N", 0.5, 0.8333, 0.4286], ["N", 0.5, 0.3333, 0.4286], ["N", 0.6667, 0.6667, 0.4286], ["N", 0.8333, 1.0, 0.4286], ["N", 0.6667, 0.1667, 0.4286], ["N", 0.8333, 0.5, 0.4286], ["N", 0.0, 0.8333, 0.4286], ["N", 1.0, 0.3333, 0.4286], ["Ga", 0.1667, 0.6667, 0.3908], ["Ga", 0.3333, 1.0, 0.3908], ["Ga", 0.1667, 0.1667, 0.3908], ["Ga", 0.3333, 0.5, 0.3908], ["Ga", 0.5, 0.8333, 0.3908], ["Ga", 0.5, 0.3333, 0.3908], ["Ga", 0.6667, 0.6667, 0.3908], ["Ga", 0.8333, 1.0, 0.3908], ["Ga", 0.6667, 0.1667, 0.3908], ["Ga", 0.8333, 0.5, 0.3908], ["Ga", 0.0, 0.8333, 0.3908], ["Ga", 1.0, 0.3333, 0.3908], ["N", 0.0, 0.5, 0.3785], ["N", 0.1667, 0.8333, 0.3785], ["N", 0.0, 0.0, 0.3785], ["N", 0.1667, 0.3333, 0.3785], ["N", 0.3333, 0.6667, 0.3785], ["N", 0.3333, 0.1667, 0.3785], ["N", 0.5, 0.5, 0.3785], ["N", 0.6667, 0.8333, 0.3785], ["N", 0.5, 0.0, 0.3785], ["N", 0.6667, 0.3333, 0.3785], ["N", 0.8333, 0.6667, 0.3785], ["N", 0.8333, 0.1667, 0.3785], ["Ga", 0.0, 0.5, 0.3407], ["Ga", 0.1667, 0.8333, 0.3407], ["Ga", 0.0, 0.0, 0.3407], ["Ga", 0.1667, 0.3333, 0.3407], ["Ga", 0.3333, 0.6667, 0.3407], ["Ga", 0.3333, 0.1667, 0.3407], ["Ga", 0.5, 0.5, 0.3407], ["Ga", 0.6667, 0.8333, 0.3407], ["Ga", 0.5, 0.0, 0.3407], ["Ga", 0.6667, 0.3333, 0.3407], ["Ga", 0.8333, 0.6667, 0.3407], ["Ga", 0.8333, 0.1667, 0.3407], ["N", 0.1667, 0.6667, 0.3284], ["N", 0.3333, 1.0, 0.3284], ["N", 0.1667, 0.1667, 0.3284], ["N", 0.3333, 0.5, 0.3284], ["N", 0.5, 0.8333, 0.3284], ["N", 0.5, 0.3333, 0.3284], ["N", 0.6667, 0.6667, 0.3284], ["N", 0.8333, 1.0, 0.3284], ["N", 0.6667, 0.1667, 0.3284], ["N", 0.8333, 0.5, 0.3284], ["N", 0.0, 0.8333, 0.3284], ["N", 1.0, 0.3333, 0.3284], ["H", 0.3333, 1.0, 0.3087], ["H", 0.1667, 0.1667, 0.3087], ["H", 0.3333, 0.5, 0.3087], ["H", 0.5, 0.8333, 0.3087], ["H", 0.6667, 0.6667, 0.3087], ["H", 0.6667, 0.1667, 0.3087], ["H", 0.8333, 0.5, 0.3087], ["H", 0.0, 0.8333, 0.3087], ["H", 1.0, 0.3333, 0.3087], ["Ga", 0.9842, 0.4798, 0.998], ["Ga", 0.1692, 0.8335, 0.0073], ["Ga", 0.9961, 0.0083, 0.9982], ["Ga", 0.1778, 0.334, 0.9975], ["Ga", 0.3252, 0.6766, 0.9986], ["Ga", 0.3237, 0.1513, 0.997], ["Ga", 0.5019, 0.5101, 0.003], ["Ga", 0.6555, 0.8162, 0.9991], ["Ga", 0.5195, 0.0051, 0.0001], ["Ga", 0.6583, 0.3437, 0.9972], ["Ga", 0.8468, 0.6701, 0.9994], ["Ga", 0.8121, 0.1515, 0.0033], ["N", 0.1512, 0.6553, 0.0127], ["N", 0.3442, 0.9974, 0.0124], ["N", 0.1667, 0.1653, 0.0118], ["N", 0.3332, 0.5105, 0.0116], ["N", 0.4977, 0.8298, 0.0127], ["N", 0.486, 0.3302, 0.0109], ["N", 0.677, 0.6635, 0.0137], ["N", 0.8216, 0.9884, 0.0125], ["N", 0.6642, 0.1822, 0.0138], ["N", 0.8309, 0.4978, 0.0119], ["N", 0.0051, 0.8442, 0.0126], ["N", 0.9974, 0.3193, 0.0109], ["Ga", 0.1645, 0.6626, 0.0505], ["Ga", 0.3373, 0.0025, 0.0504], ["Ga", 0.1669, 0.1668, 0.0492], ["Ga", 0.3324, 0.5012, 0.0497], ["Ga", 0.4997, 0.8326, 0.0499], ["Ga", 0.4983, 0.3321, 0.0492], ["Ga", 0.6688, 0.667, 0.0506], ["Ga", 0.832, 0.9975, 0.0501], ["Ga", 0.666, 0.1696, 0.0507], ["Ga", 0.8327, 0.4991, 0.0493], ["Ga", 0.9983, 0.8349, 0.0505], ["Ga", 0.0008, 0.3318, 0.0492], ["N", 0.0, 0.5, 0.0624], ["N", 0.1667, 0.8333, 0.0624], ["N", 0.0, 0.0, 0.0624], ["N", 0.1667, 0.3333, 0.0624], ["N", 0.3333, 0.6667, 0.0624], ["N", 0.3333, 0.1667, 0.0624], ["N", 0.5, 0.5, 0.0624], ["N", 0.6667, 0.8333, 0.0624], ["N", 0.5, 0.0, 0.0624], ["N", 0.6667, 0.3333, 0.0624], ["N", 0.8333, 0.6667, 0.0624], ["N", 0.8333, 0.1667, 0.0624], ["Ga", 0.0, 0.5, 0.1002], ["Ga", 0.1667, 0.8333, 0.1002], ["Ga", 0.0, 0.0, 0.1002], ["Ga", 0.1667, 0.3333, 0.1002], ["Ga", 0.3333, 0.6667, 0.1002], ["Ga", 0.3333, 0.1667, 0.1002], ["Ga", 0.5, 0.5, 0.1002], ["Ga", 0.6667, 0.8333, 0.1002], ["Ga", 0.5, 0.0, 0.1002], ["Ga", 0.6667, 0.3333, 0.1002], ["Ga", 0.8333, 0.6667, 0.1002], ["Ga", 0.8333, 0.1667, 0.1002], ["N", 0.1667, 0.6667, 0.1125], ["N", 0.3333, 1.0, 0.1125], ["N", 0.1667, 0.1667, 0.1125], ["N", 0.3333, 0.5, 0.1125], ["N", 0.5, 0.8333, 0.1125], ["N", 0.5, 0.3333, 0.1125], ["N", 0.6667, 0.6667, 0.1125], ["N", 0.8333, 1.0, 0.1125], ["N", 0.6667, 0.1667, 0.1125], ["N", 0.8333, 0.5, 0.1125], ["N", 0.0, 0.8333, 0.1125], ["N", 1.0, 0.3333, 0.1125], ["Ga", 0.1667, 0.6667, 0.1503], ["Ga", 0.3333, 1.0, 0.1503], ["Ga", 0.1667, 0.1667, 0.1503], ["Ga", 0.3333, 0.5, 0.1503], ["Ga", 0.5, 0.8333, 0.1503], ["Ga", 0.5, 0.3333, 0.1503], ["Ga", 0.6667, 0.6667, 0.1503], ["Ga", 0.8333, 1.0, 0.1503], ["Ga", 0.6667, 0.1667, 0.1503], ["Ga", 0.8333, 0.5, 0.1503], ["Ga", 0.0, 0.8333, 0.1503], ["Ga", 1.0, 0.3333, 0.1503], ["N", 0.0, 0.5, 0.1626], ["N", 0.1667, 0.8333, 0.1626], ["N", 0.0, 0.0, 0.1626], ["N", 0.1667, 0.3333, 0.1626], ["N", 0.3333, 0.6667, 0.1626], ["N", 0.3333, 0.1667, 0.1626], ["N", 0.5, 0.5, 0.1626], ["N", 0.6667, 0.8333, 0.1626], ["N", 0.5, 0.0, 0.1626], ["N", 0.6667, 0.3333, 0.1626], ["N", 0.8333, 0.6667, 0.1626], ["N", 0.8333, 0.1667, 0.1626], ["Ga", 0.0, 0.5, 0.2003], ["Ga", 0.1667, 0.8333, 0.2003], ["Ga", 0.0, 0.0, 0.2003], ["Ga", 0.1667, 0.3333, 0.2003], ["Ga", 0.3333, 0.6667, 0.2003], ["Ga", 0.3333, 0.1667, 0.2003], ["Ga", 0.5, 0.5, 0.2003], ["Ga", 0.6667, 0.8333, 0.2003], ["Ga", 0.5, 0.0, 0.2003], ["Ga", 0.6667, 0.3333, 0.2003], ["Ga", 0.8333, 0.6667, 0.2003], ["Ga", 0.8333, 0.1667, 0.2003], ["N", 0.1667, 0.6667, 0.2127], ["N", 0.3333, 1.0, 0.2127], ["N", 0.1667, 0.1667, 0.2127], ["N", 0.3333, 0.5, 0.2127], ["N", 0.5, 0.8333, 0.2127], ["N", 0.5, 0.3333, 0.2127], ["N", 0.6667, 0.6667, 0.2127], ["N", 0.8333, 1.0, 0.2127], ["N", 0.6667, 0.1667, 0.2127], ["N", 0.8333, 0.5, 0.2127], ["N", 0.0, 0.8333, 0.2127], ["N", 1.0, 0.3333, 0.2127], ["H", 0.3333, 1.0, 0.2323], ["H", 0.1667, 0.1667, 0.2323], ["H", 0.3333, 0.5, 0.2323], ["H", 0.5, 0.8333, 0.2323], ["H", 0.6667, 0.6667, 0.2323], ["H", 0.6667, 0.1667, 0.2323], ["H", 0.8333, 0.5, 0.2323], ["H", 0.0, 0.8333, 0.2323], ["H", 1.0, 0.3333, 0.2323], ["O", 0.932, 0.2634, 0.7481], ["Sr", 0.9076, 0.4897, 0.6507], ["O", 0.154, 0.8357, 0.8598], ["Ca", 0.0592, 0.4654, 0.716], ["O", 0.9193, 0.6964, 0.8024], ["O", 0.2946, 0.728, 0.9659], ["Sr", 0.091, 0.7745, 0.7156], ["Ca", 0.3808, 0.9438, 0.8266], ["O", 0.5758, 0.6817, 0.689], ["Ca", 0.6, 0.5368, 0.6589], ["Sr", 0.3758, 0.4247, 0.7602], ["O", 0.967, 0.0361, 0.9642], ["Ca", 0.8373, 0.5124, 0.9404], ["Ca", 0.7688, 0.0964, 0.7769], ["O", 0.9491, 0.4204, 0.9639], ["O", 0.9927, 0.9259, 0.7038], ["O", 0.1456, 0.4912, 0.8566], ["Ca", 0.3353, 0.5841, 0.8279], ["Sr", 0.4408, 0.88, 0.7078], ["Sr", 0.815, 0.8132, 0.9401], ["O", 0.1984, 0.3967, 0.5783], ["O", 0.2967, 0.2166, 0.7369], ["Sr", 0.2716, 0.4066, 0.8867], ["Ca", 0.9488, 0.3805, 0.881], ["O", 0.8324, 0.8477, 0.8611], ["Ca", 0.7063, 0.2543, 0.8338], ["O", 0.652, 0.0346, 0.973], ["O", 0.2568, 0.0286, 0.8023], ["O", 0.5304, 0.4726, 0.5788], ["Sr", 0.1677, 0.5073, 0.9401], ["O", 0.3019, 0.887, 0.7435], ["Sr", 0.5123, 0.8271, 0.9416], ["Sr", 0.9154, 0.0503, 0.8873], ["Ca", 0.5638, 0.1464, 0.6522], ["O", 0.9989, 0.5931, 0.7488], ["O", 0.4644, 0.2148, 0.6235], ["O", 0.2835, 0.5678, 0.7469], ["O", 0.077, 0.1644, 0.6303], ["O", 0.2309, 0.3883, 0.8015], ["O", 0.9266, 0.4676, 0.5764], ["Sr", 0.9905, 0.9352, 0.6545], ["O", 0.6017, 0.0548, 0.8084], ["O", 0.8453, 0.1803, 0.8561], ["O", 0.243, 0.3591, 0.9639], ["Sr", 0.7422, 0.853, 0.7154], ["Sr", 0.289, 0.0619, 0.8836], ["Ca", 0.09, 0.465, 0.773], ["O", 0.4583, 0.9196, 0.635], ["Sr", 0.3393, 0.636, 0.5972], ["O", 0.7281, 0.9451, 0.9165], ["Sr", 0.2615, 0.7117, 0.8804], ["Sr", 0.5947, 0.7167, 0.88], ["Ca", 0.9751, 0.0226, 0.5971], ["O", 0.5948, 0.7072, 0.9683], ["O", 0.7868, 0.254, 0.6297], ["O", 0.6383, 0.3865, 0.9637], ["O", 0.5371, 0.3597, 0.7823], ["O", 0.2554, 0.7113, 0.8019], ["O", 0.1142, 0.316, 0.6957], ["O", 0.7375, 0.0189, 0.6868], ["Ca", 0.4019, 0.7785, 0.765], ["Sr", 0.6635, 0.0177, 0.6012], ["O", 0.2714, 0.0678, 0.9653], ["O", 0.0651, 0.9457, 0.9116], ["Sr", 0.9337, 0.2079, 0.6629], ["O", 0.1093, 0.8419, 0.6324], ["O", 0.051, 0.6287, 0.913], ["O", 0.3809, 0.6274, 0.9102], ["O", 0.1224, 0.5572, 0.6254], ["Ca", 0.5053, 0.4498, 0.9399], ["Sr", 0.6063, 0.8353, 0.6533], ["Sr", 0.9864, 0.9094, 0.8227], ["O", 0.4927, 0.1097, 0.6951], ["Sr", 0.8554, 0.1598, 0.9446], ["O", 0.7589, 0.5543, 0.6289], ["O", 0.4757, 0.1805, 0.8523], ["O", 0.1678, 0.0561, 0.5692], ["Sr", 0.142, 0.8291, 0.9456], ["O", 0.7023, 0.5863, 0.9135], ["O", 0.4711, 0.8021, 0.8514], ["Ca", 0.9998, 0.346, 0.6007], ["O", 0.7971, 0.8941, 0.6256], ["Sr", 0.0148, 0.5967, 0.8312], ["Sr", 0.3295, 0.3291, 0.6202], ["Sr", 0.3837, 0.2839, 0.8189], ["O", 0.8773, 0.1418, 0.5769], ["Sr", 0.0601, 0.1533, 0.7279], ["O", 0.8733, 0.3769, 0.6897], ["Ca", 0.2382, 0.7591, 0.648], ["Sr", 0.7928, 0.4914, 0.7775], ["Sr", 0.4064, 0.1217, 0.7631], ["O", 0.5925, 0.7981, 0.5768], ["O", 0.9005, 0.3785, 0.8047], ["Sr", 0.1287, 0.8012, 0.7779], ["O", 0.2139, 0.6889, 0.6892], ["Ca", 0.9491, 0.7349, 0.885], ["O", 0.2102, 0.7856, 0.5756], ["O", 0.6186, 0.9368, 0.7457], ["Sr", 0.3148, 1.0, 0.6019], ["O", 0.8231, 0.4641, 0.8624], ["O", 0.8698, 0.7413, 0.5761], ["Ca", 0.006, 0.6774, 0.599], ["O", 0.5276, 0.085, 0.5749], ["O", 0.4497, 0.4854, 0.8541], ["O", 0.3689, 0.282, 0.9091], ["O", 0.4703, 0.5986, 0.632], ["O", 0.913, 0.699, 0.9658], ["O", 0.8862, 0.0477, 0.8071], ["Ca", 0.6793, 0.6796, 0.6017], ["Sr", 0.6616, 0.354, 0.5978], ["Ca", 0.7021, 0.9651, 0.8351], ["O", 0.4053, 0.3571, 0.6692], ["Ca", 0.0111, 0.2707, 0.8222], ["O", 0.0375, 0.282, 0.911], ["Sr", 0.3221, 0.5116, 0.6796], ["Ca", 0.1742, 0.1587, 0.9397], ["Sr", 0.7277, 0.1866, 0.7151], ["Sr", 0.5924, 0.4061, 0.8769], ["Ca", 0.3456, 0.1917, 0.6959]]}, "definitions": "The barrier for holes is the channel's valence edge less the insulator's, and that for electrons is the insulator's conduction edge less the channel's. By our own rule, the glass's valence edge passes over one filled level for every 20 anions, which in oxides usually puts it 0.2 to 0.7 eV under the highest, and with nitrogen can put it further. Its conduction edge passes over up to as many empty levels that are spread over fewer than ten atoms.", "run_times": ["r²SCAN and HSE06 on the channel's crystal (4 atoms): 11 s on 16 vCPUs (Intel Xeon).", "melt, quench and vibrations of the glass with PET-MAD, 6 runs (104 atoms): 2,603 to 2,677 s each on 4 vCPUs (AMD EPYC).", "r²SCAN relaxation of the glass in the DFT code, 6 runs (104 atoms): 153 to 1,244 s each on 16 vCPUs (AMD EPYC, Intel Xeon).", "levels of the glass in the DFT code, once with HSE06 and twice with dielectric-dependent PBE0, 6 runs (104 atoms): 295 to 1,127 s each on 16 vCPUs (AMD EPYC, Intel Xeon).", "melt and quench of the insulator on the channel with PET-MAD, 10 runs (287 atoms): 1,364 to 3,311 s each on 16 vCPUs (AMD EPYC).", "r²SCAN relaxation of the stack in the DFT code, 10 runs (377 atoms): 478 to 1,811 s each on 16 vCPUs (AMD EPYC, Intel Xeon)."]}